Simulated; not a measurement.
{"material": "amorphous Ta₀.₈Hf₀.₂O₂.₄ on monolayer WSe₂", "family": "amorphous insulators on monolayer channels", "design": {"channel": "WSe2", "host": "Ta", "guest": "Hf", "share": 0.2, "nitrogen": 0}, "what": "one cell of amorphous Ta₀.₈Hf₀.₂O₂.₄", "formula": "Hf6Ta24O72", "method": "Quenched from the melt with the learned potential PET-MAD, which also gave the vibrations, and relaxed with its cell in r²SCAN (our DFT code). The gap with vibrations is from one snapshot, so its difference from the gap at rest is noisy. A gap is at Γ. It passes over one filled level for every 20 anions, and up to as many empty ones that are spread over fewer than ten atoms. The optical permittivity is from r²SCAN in VASP.", "check_against_measurements": {"summary": "This method failed its check, against 20 barriers for holes by photoemission on MoS₂ and WS₂ of one or more layers. A change of insulator was 1.31 eV off (root mean square), where 0.5 was allowed and predicting no change gives 1.28. The values were 1.0 eV off, and the worst, one each of TiO₂ and ZnO, 2.5 eV. Three changes of channel on silica were 0.95 eV off, against 0.57. Six conduction edges by internal photoemission were from 0.4 eV too low to 1.4 eV too high. These figures are from before hydrogen was tethered to the anions in the melt. The channel's gap, which the barrier for electrons subtracts, is unchecked, as are the density, the permittivity and the bonds.", "properties": {}}, "caveats": ["By our own rule, a cell is partly crystallised if its cations' strongest Bragg peak is over half a perfect crystal's. Glassy ones have 0.15 to 0.4 of it, and some lie between.", "The hybrid's gaps of these glasses can miss those of real films by about 2 eV either way. Silica's is 9.9 eV against a measured 8.9 (Afanas'ev and Stesmans, 2000)."], "quench_ps": 14.1, "partly_crystallised": false, "density_g_cm3": 6.962, "optical_permittivity_zz": 3.793, "gap_ev": {"r2scan": 4.007, "hse06": 5.086, "dielectric_dependent_pbe0": 5.983, "dielectric_dependent_pbe0_with_vibrations": 5.614}, "cations": {"Hf": {"anions_around": 6.333, "median_bond_angstrom": 2.112}, "Ta": {"anions_around": 5.667, "median_bond_angstrom": 1.958}}, "largest_force_left_ev_angstrom": 0.069, "structure_from_learned_potential": {"lattice_angstrom": [[11.598, 0.0, 0.0], [0.0, 11.598, 0.0], [0.0, 0.0, 11.598]], "sites_fractional": [["O", 0.2507, 0.785, 0.7597], ["Ta", 0.1894, 0.6822, 0.1678], ["Ta", 0.6533, 0.1068, 0.4933], ["Ta", 0.4657, 0.8383, 0.4479], ["O", 0.4686, 0.0504, 0.1419], ["O", 0.6536, 0.0219, 0.6311], ["O", 0.1341, 0.023, 0.8731], ["Ta", 0.8235, 0.0547, 0.9787], ["Hf", 0.6469, 0.3953, 0.6702], ["O", 0.8097, 0.7033, 0.59], ["O", 0.1773, 0.4931, 0.8452], ["O", 0.9844, 0.5878, 0.4451], ["Ta", 0.0252, 0.4339, 0.8752], ["Ta", 0.3334, 0.4421, 0.7544], ["O", 0.7957, 0.5895, 0.0995], ["O", 0.6241, 0.4051, 0.3339], ["O", 0.8052, 0.5342, 0.3258], ["O", 0.5761, 0.8733, 0.0444], ["Ta", 0.4408, 0.5783, 0.0283], ["O", 0.5016, 0.0514, 0.4545], ["Ta", 0.142, 0.6524, 0.7472], ["Hf", 0.1509, 0.9605, 0.0316], ["O", 0.8826, 0.9158, 0.6091], ["O", 0.4596, 0.7124, 0.1122], ["O", 0.2402, 0.5472, 0.2569], ["O", 0.915, 0.8558, 0.3571], ["O", 0.8313, 0.4488, 0.575], ["O", 0.0423, 0.4143, 0.0363], ["O", 0.0131, 0.5264, 0.7177], ["Ta", 0.7213, 0.5753, 0.9386], ["O", 0.2847, 0.8146, 0.2089], ["O", 0.7505, 0.3531, 0.1607], ["Ta", 0.1979, 0.9159, 0.3451], ["O", 0.0274, 0.6116, 0.1632], ["O", 0.4013, 0.2521, 0.2783], ["O", 0.0509, 0.6921, 0.8733], ["O", 0.8943, 0.096, 0.8339], ["Ta", 0.0903, 0.2578, 0.0832], ["O", 0.0547, 0.7113, 0.6269], ["O", 0.9046, 0.0763, 0.3089], ["O", 0.478, 0.3976, 0.6899], ["O", 0.6645, 0.2776, 0.52], ["Ta", 0.1722, 0.1557, 0.787], ["O", 0.4056, 0.5099, 0.882], ["O", 0.7226, 0.9609, 0.901], ["O", 0.7809, 0.732, 0.9294], ["Hf", 0.9295, 0.01, 0.4727], ["O", 0.179, 0.321, 0.2101], ["O", 0.2707, 0.5598, 0.6646], ["Hf", 0.9496, 0.6901, 0.0199], ["O", 0.8954, 0.5364, 0.9211], ["O", 0.8865, 0.7843, 0.1599], ["Ta", 0.46, 0.1046, 0.2906], ["O", 0.478, 0.8868, 0.8429], ["O", 0.0992, 0.9835, 0.4521], ["O", 0.0908, 0.9617, 0.2096], ["O", 0.0581, 0.1666, 0.6815], ["O", 0.1831, 0.1265, 0.074], ["O", 0.573, 0.6662, 0.9193], ["Ta", 0.9234, 0.943, 0.2076], ["O", 0.7277, 0.2551, 0.7338], ["O", 0.6251, 0.8118, 0.4828], ["O", 0.1066, 0.2622, 0.9072], ["O", 0.6635, 0.8096, 0.733], ["O", 0.6061, 0.5006, 0.0437], ["Ta", 0.7294, 0.865, 0.5978], ["Ta", 0.6969, 0.4965, 0.1947], ["Ta", 0.7628, 0.3989, 0.4285], ["O", 0.7454, 0.1813, 0.0275], ["O", 0.3197, 0.9163, 0.016], ["O", 0.2787, 0.6189, 0.0428], ["Hf", 0.7835, 0.1867, 0.2096], ["O", 0.935, 0.3351, 0.7849], ["O", 0.9614, 0.9668, 0.0325], ["Ta", 0.5196, 0.5366, 0.406], ["O", 0.7828, 0.0091, 0.1456], ["Ta", 0.8779, 0.2004, 0.7151], ["O", 0.2981, 0.8441, 0.4485], ["O", 0.8402, 0.2865, 0.3551], ["Ta", 0.6272, 0.8275, 0.8947], ["O", 0.8628, 0.1506, 0.5591], ["O", 0.3898, 0.4426, 0.3965], ["Ta", 0.435, 0.8815, 0.1254], ["O", 0.3044, 0.0363, 0.3141], ["O", 0.6225, 0.5067, 0.529], ["O", 0.7493, 0.9891, 0.4423], ["O", 0.406, 0.4458, 0.1275], ["O", 0.6986, 0.4948, 0.8012], ["O", 0.4393, 0.8817, 0.6108], ["Ta", 0.9279, 0.5984, 0.592], ["O", 0.5741, 0.5957, 0.2657], ["O", 0.2706, 0.2925, 0.7554], ["O", 0.6326, 0.1469, 0.3072], ["Ta", 0.3147, 0.4008, 0.251], ["Ta", 0.3573, 0.9055, 0.7417], ["Hf", 0.9513, 0.6869, 0.3059], ["O", 0.302, 0.0565, 0.7308], ["O", 0.1118, 0.7525, 0.314], ["O", 0.1047, 0.7836, 0.0588], ["O", 0.4482, 0.6769, 0.4468], ["O", 0.9504, 0.1966, 0.1216], ["O", 0.4834, 0.8912, 0.2934]]}, "structure_after_r2scan": {"lattice_angstrom": [[11.388, -0.078, 0.032], [-0.078, 11.423, -0.035], [0.032, -0.035, 12.039]], "sites_fractional": [["O", 0.2543, 0.786, 0.7719], ["Ta", 0.1915, 0.6774, 0.1679], ["Ta", 0.658, 0.1099, 0.4963], ["Ta", 0.4666, 0.8445, 0.45], ["O", 0.4818, 0.048, 0.1497], ["O", 0.6554, 0.0269, 0.6306], ["O", 0.1363, 0.016, 0.8771], ["Ta", 0.8257, 0.0649, 0.989], ["Hf", 0.6505, 0.4062, 0.6611], ["O", 0.8088, 0.705, 0.599], ["O", 0.1751, 0.491, 0.8425], ["O", 0.985, 0.601, 0.4495], ["Ta", 0.0221, 0.4299, 0.8672], ["Ta", 0.3353, 0.4387, 0.7551], ["O", 0.7998, 0.5864, 0.0944], ["O", 0.6267, 0.4083, 0.3317], ["O", 0.8099, 0.5432, 0.3193], ["O", 0.5778, 0.868, 0.0457], ["Ta", 0.438, 0.5732, 0.0255], ["O", 0.5032, 0.0477, 0.4552], ["Ta", 0.1423, 0.6533, 0.7546], ["Hf", 0.1526, 0.9605, 0.0334], ["O", 0.8836, 0.9224, 0.6047], ["O", 0.4606, 0.7046, 0.1139], ["O", 0.2437, 0.5462, 0.2528], ["O", 0.9122, 0.8569, 0.3536], ["O", 0.8288, 0.4558, 0.57], ["O", 0.0444, 0.4177, 0.025], ["O", 0.0106, 0.5282, 0.7175], ["Ta", 0.7179, 0.5695, 0.9361], ["O", 0.2904, 0.8091, 0.214], ["O", 0.7557, 0.3544, 0.1658], ["Ta", 0.1964, 0.912, 0.3418], ["O", 0.0273, 0.6074, 0.1669], ["O", 0.403, 0.249, 0.2738], ["O", 0.0508, 0.6842, 0.8808], ["O", 0.8812, 0.1127, 0.8441], ["Ta", 0.0875, 0.2613, 0.0734], ["O", 0.0579, 0.7189, 0.6381], ["O", 0.9083, 0.0805, 0.3074], ["O", 0.4781, 0.4012, 0.6829], ["O", 0.6647, 0.2851, 0.5142], ["Ta", 0.1661, 0.1475, 0.7867], ["O", 0.4055, 0.4931, 0.8856], ["O", 0.7303, 0.9591, 0.915], ["O", 0.7803, 0.7279, 0.9327], ["Hf", 0.928, 0.0135, 0.4676], ["O", 0.173, 0.3209, 0.201], ["O", 0.2736, 0.5636, 0.675], ["Hf", 0.95, 0.6839, 0.0257], ["O", 0.8878, 0.5256, 0.9174], ["O", 0.8885, 0.7815, 0.1625], ["Ta", 0.4647, 0.101, 0.2927], ["O", 0.4822, 0.8952, 0.8454], ["O", 0.0989, 0.9874, 0.4428], ["O", 0.0953, 0.9636, 0.2069], ["O", 0.0505, 0.1451, 0.6842], ["O", 0.1849, 0.132, 0.0629], ["O", 0.5662, 0.664, 0.9197], ["Ta", 0.9241, 0.9431, 0.2081], ["O", 0.7213, 0.2596, 0.7228], ["O", 0.6248, 0.81, 0.4942], ["O", 0.0956, 0.2589, 0.9011], ["O", 0.6706, 0.8164, 0.7423], ["O", 0.6064, 0.4982, 0.0456], ["Ta", 0.7283, 0.8653, 0.6059], ["Ta", 0.699, 0.4996, 0.1924], ["Ta", 0.7644, 0.4051, 0.4249], ["O", 0.7298, 0.1781, 0.0431], ["O", 0.3249, 0.9161, 0.031], ["O", 0.2745, 0.6127, 0.0405], ["Hf", 0.7823, 0.1863, 0.2158], ["O", 0.9385, 0.3325, 0.7644], ["O", 0.9608, 0.9668, 0.0382], ["Ta", 0.5172, 0.5389, 0.3997], ["O", 0.7828, 0.0094, 0.1511], ["Ta", 0.8706, 0.1953, 0.7116], ["O", 0.2976, 0.8509, 0.4483], ["O", 0.8459, 0.2938, 0.354], ["Ta", 0.6281, 0.8282, 0.8998], ["O", 0.8562, 0.1538, 0.5543], ["O", 0.386, 0.4411, 0.3875], ["Ta", 0.4406, 0.8771, 0.1342], ["O", 0.3064, 0.034, 0.3094], ["O", 0.6194, 0.5129, 0.5203], ["O", 0.7478, 0.9895, 0.4408], ["O", 0.4046, 0.4398, 0.1243], ["O", 0.6912, 0.5, 0.7971], ["O", 0.4382, 0.8753, 0.6129], ["Ta", 0.9325, 0.6056, 0.5935], ["O", 0.5761, 0.5983, 0.2644], ["O", 0.2642, 0.2887, 0.7537], ["O", 0.6369, 0.1495, 0.3143], ["Ta", 0.3147, 0.3949, 0.2452], ["Ta", 0.3628, 0.9059, 0.7426], ["Hf", 0.9474, 0.6847, 0.3054], ["O", 0.3002, 0.0551, 0.7291], ["O", 0.1128, 0.7519, 0.3104], ["O", 0.1065, 0.781, 0.0617], ["O", 0.4455, 0.6806, 0.4397], ["O", 0.9447, 0.1933, 0.1081], ["O", 0.4916, 0.8897, 0.2977]]}, "run_times": ["r²SCAN and HSE06 on the channel in our DFT code, 2 runs (3 to 12 atoms): 24 to 45 s each on 16 vCPUs (AMD EPYC, Intel Xeon).", "melt, quench and vibrations of the glass with PET-MAD, 6 runs (102 atoms): 1,448 to 2,273 s each on 4 vCPUs (AMD EPYC).", "r²SCAN relaxation of the glass in our DFT code, 6 runs (102 atoms): 154 to 651 s each on 16 vCPUs (AMD EPYC, Intel Xeon).", "levels of the glass in our DFT code, once with HSE06 and twice with dielectric-dependent PBE0, 6 runs (102 atoms): 283 to 591 s each on 16 vCPUs (AMD EPYC, Intel Xeon).", "melt and quench of the film with PET-MAD, 16 runs (131 atoms): 1,069 to 2,166 s each on 4 vCPUs (AMD EPYC, Intel Xeon).", "relaxation of the sheet on the film with PET-MAD and D3, 16 runs (167 atoms): 312 to 773 s each on 4 vCPUs (AMD EPYC, Intel Xeon).", "r²SCAN+rVV10 relaxation of the stack in our DFT code, 16 runs (167 atoms): 87 to 355 s each on 16 vCPUs (AMD EPYC, Intel Xeon)."]}